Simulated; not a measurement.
{"formula": "Rb3SnSb3", "space_group": "Cm", "property": "Mössbauer parameters", "of": {"nucleus": "121Sb"}, "method": {"name": "r²SCAN+rVV10", "program": "dft", "known_error": "These runs use's own PAW data, which differ from the ground state's."}, "notes": ["The parameters are for atoms at rest. Velocities are for the γ ray of 37.13 keV. The coupling is eQVzz, for the ground level's tabulated quadrupole moment Q of −543 mb (Stone, IAEA, INDC(NDS)-0833, 2021). A site's number counts its element's sites in the structure's order.", "Spin–orbit coupling is left out, which can move the gradients at and beside Sn and Sb. In our tests it moved some heavy elements' by next to nothing, and Bi's in Bi₂Se₃ by over half."], "caution": "The crystal's structure or ground state is in some doubt; see the notes after the results.", "structure": {"cell": {"a": 18.232, "b": 4.339, "c": 7.199, "beta": 96.71}, "sites": [["Rb", "2a", 0, 0, 0], ["Rb", "2a", 0.2894, 0, 0.7418], ["Rb", "2a", 0.586, 0, 0.4981], ["Sn", "2a", 0.2065, 0, 0.2512], ["Sb", "2a", 0.3666, 0, 0.2415], ["Sb", "2a", 0.6678, 0, -0.0041], ["Sb", "2a", 0.918, 0, 0.4863]], "relaxed_in": "r²SCAN+rVV10", "starting_structure": "a calculated one, made by putting other elements into a structure from the Materials Project or the Crystallography Open Database and relaxing it with the learned potential PET-OMat"}, "values": {"sites": {"Sb1": {"isomer_shift_mm_per_s": -1.1, "quadrupole_coupling_mm_per_s": 14.36, "Vzz_1e21_V_per_m2": -32.8, "asymmetry": 0.44, "Vzz_axis": "at 81° to its shortest bond (to Sb)"}, "Sb2": {"isomer_shift_mm_per_s": 0.13, "quadrupole_coupling_mm_per_s": 10.87, "Vzz_1e21_V_per_m2": -24.8, "asymmetry": 0.46, "Vzz_axis": "at 85° to its shortest bond (to Sn)"}, "Sb3": {"isomer_shift_mm_per_s": -0.39, "quadrupole_coupling_mm_per_s": 22.51, "Vzz_1e21_V_per_m2": -51.3, "asymmetry": 0.37, "Vzz_axis": "at 90° to its shortest bond (to Sb)"}}, "mean_isomer_shift_mm_per_s": -0.45}, "ground_state": {"method": "r²SCAN+rVV10", "program": "dft", "energy_above_hull_meV_per_atom": 19, "magnetic_order": "none"}, "notes_on_the_results": {"notes": ["By Löwdin's projections in the DFT code, Sb1's valence shell holds 1.71 s and 3.44 p electrons, of which the p orbital along the axis of Vzz holds 1.42 electrons, and the two across it 1.01 each on average; Sb2's valence shell holds 1.69 s and 4.02 p electrons, of which the p orbital along the axis of Vzz holds 1.63 electrons, and the two across it 1.19 each on average; Sb3's valence shell holds 1.74 s and 3.87 p electrons, of which the p orbital along the axis of Vzz holds 1.75 electrons, and the two across it 1.06 each on average. These counts move charge from anions to cations, so they compare only between sites with like neighbours, and to about 0.03 electron. In our tests such counts followed large changes of a gradient, but not always those of about 10%. In a few test crystals an s electron was worth about −19 mm/s of shift, and a p electron +1.", "The isomer shift is against InSb, from the density at the nucleus by a straight line that is fitted to the measured shifts of 16 sites. How well it ranks similar crystals hasn't been tested.", "The remaining notes are on the crystal's structure and ground state.", "The ground state's bands, in r²SCAN+rVV10, touch or overlap only slightly, and that functional can close a real gap."]}, "run_times": {"this_property": ["r²SCAN+rVV10 single point with electric field gradients (7 atoms, 1,500 k-points): 71 s on 16 vCPUs (Intel Xeon).", "r²SCAN+rVV10 single point with electric field gradients on a coarser k-mesh as a check (7 atoms, 756 k-points): 76 s on 4 vCPUs (Intel Xeon).", "r²SCAN+rVV10 single point (7 atoms, 144 k-points): 45 s on 4 vCPUs (Intel Xeon).", "Together these used 27 vCPU-minutes."]}}